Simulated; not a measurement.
{"formula": "URuSb2", "space_group": "P4/nmm", "property": "Mössbauer parameters", "of": {"nucleus": "99Ru"}, "method": {"name": "r²SCAN", "program": "dft", "known_error": "In our tests its isomer shifts missed 11 measured ones by 0.06 mm/s on average, of a range of 1.9."}, "notes": ["The parameters are for atoms at rest. Velocities are for the γ ray of 89.4 keV. The coupling is eQVzz, for the excited level's tabulated quadrupole moment Q of +231 mb (Stone, IAEA, INDC(NDS)-0833, 2021).", "The hyperfine field rests on the calculated magnetic order, leaves out its orbital and dipolar parts, which can be as large, and isn't given as a value. In our tests on two oxides, with parallel spins, it was 0.9 and 2.9 times the measured one.", "The isomer shift is against Ru metal, from the density at the nucleus by a straight line that is fitted to the measured shifts of 11 sites. Four of those are complex ions, which we calculated in salts of our own choice. We haven't compared this nucleus's calculated couplings with measured ones.", "Spin–orbit coupling is left out, which can move the gradients at and beside U and Sb. In our tests it moved some heavy elements' by next to nothing, and Bi's in Bi₂Se₃ by over half.", "The gradients are those of the magnetic state, whose order, uneven filling of the orbitals or slight distortion can give a site a gradient or an asymmetry that the structure's symmetry forbids.", "The remaining notes are on the crystal's structure and ground state.", "A partly filled 5f shell has several states in r²SCAN, and a calculation can end in one that is up to 0.1 eV per atom above the lowest, with another gap and another ranking of the magnetic orders. In our tests, r²SCAN's volumes for metals with moments on uranium ran from 4% too small to 7% too large.", "DFT can miss strong correlation in the 5f bands of uranium, so the real states at the Fermi level may be quite different.", "r²SCAN can give a metal moments that are too large, or that the real one lacks, and can choose the wrong order."], "caution": "The crystal's structure or ground state is in some doubt; see the notes after the results.", "values": {"sites": {"Ru": {"isomer_shift_mm_per_s": -0.51, "quadrupole_coupling_mm_per_s": -0.27, "Vzz_1e21_V_per_m2": -3.43, "asymmetry": 0, "Vzz_axis": "along c", "contact_hyperfine_field_T": null}}}, "structure": {"origin_choice": 2, "cell": {"a": 4.405, "c": 9.441}, "sites": [["U", "2c", 0.25, 0.25, 0.2367], ["Ru", "2a", 0.75, 0.25, 0], ["Sb", "2b", 0.75, 0.25, 0.5], ["Sb", "2c", 0.25, 0.25, 0.8416]], "relaxed_in": "r²SCAN", "starting_structure": "a calculated one from the Materials Project"}, "ground_state": {"method": "r²SCAN", "program": "dft", "energy_above_hull_meV_per_atom": 0, "magnetic_order": "antiferromagnetic"}, "notes_on_the_results": {"notes": ["At Ru the calculation gives a contact hyperfine field of zero.", "By Löwdin's projections, Ru's d orbitals hold 7.48 electrons, and dxy + dx²−y² − (dxz + dyz)/2 − dz² is −0.09, with z along the axis of Vzz. These counts move charge from anions to cations, so they compare only between sites with like neighbours, and to about 0.03 electron. A positive imbalance makes Vzz more positive, but uneven p orbitals, which aren't counted, often outweigh it.", "The remaining notes are on the crystal's structure and ground state.", "The ground state's moments on uranium are the spins alone, without the orbital moments that spin–orbit coupling brings. The real moments on uranium, and their order, may be quite different, and in many such metals they vanish."]}, "run_times": {"this_property": ["r²SCAN single point with electric field gradients, 2 runs (8 atoms, spin-polarised): 84 s (1,000 k-points) and 2.3 min (2,028 k-points) on 16 vCPUs (AMD EPYC).", "r²SCAN single point (8 atoms, 486 k-points, spin-polarised): 2.9 min on 4 vCPUs (AMD EPYC).", "Together these used 71 vCPU-minutes."]}}